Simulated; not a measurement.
{"title": "CHF₃ breaking its C–F bond, on bare rutile SnO₂(110)", "sort": "an etchant's dissociation", "process": "chemical etching, by neutral molecules or atoms in a vacuum, with no ions, light or solvent", "equation": "the surface + CHF₃(g) → CF₂ (near the surface, with no covalent bond to it) + F (on 1 Sn) + H (on 1 O)", "notation": "A star marks an atom that is bound to the rest of the solid, a dot a dangling bond, and (g) one molecule or atom in the gas.", "surface": "bare rutile SnO₂(110).", "molecules": ["CHF₃, trifluoromethane"], "series": [{"series": "A molecule breaks one of its bonds on a bare surface (the surface: bare rutile SnO₂(110))", "what_changes": "the etchant", "here": "CHF₃"}, {"series": "A molecule breaks one of its bonds on a bare surface (the etchant: CHF₃)", "what_changes": "the surface and its site", "here": "bare rutile SnO₂(110)"}], "method": {"slab": "The slab was cut from the bulk crystal, with 4 trilayers, of which the lowest 2 are held. Its back is bare and relaxed. For this record DFT relaxed all but the 72 held atoms of the slab's 144 (Sn₄₈O₉₆), in a periodic cell of 11.71 by 11.71 Å at 70° (1.29 nm²) that is 27.5 Å high. The cell's sides and the held atoms' places were set beforehand, with our DFT code, another plane-wave PAW code.", "dft": "Plane-wave PAW DFT in VASP 6.6.1, with a cutoff of 500 eV, the Γ point alone, Gaussian smearing of 0.01 eV and a dipole correction. Each gas is one molecule in a box, at the same cutoff. The PAW datasets are VASP's C_GW_new, F_GW_new, H_GW, O_GW_new and Sn_d, whose projectors are applied in real space on slabs. Structures were converged on r²SCAN+rVV10's own forces, to 0.03 eV/Å unless a doubt says otherwise, by our optimiser, in which a learned potential only chooses the next point. Each energy is then a single point from a fresh start, with its total moment held at a whole number. Where a closed shell on a slab had orbitals that polarise easily, or a narrow gap, a start with opposed moments was tried too, and a triplet if that won, if the gap was narrow or, in r²SCAN+rVV10, if one atom had filled and empty levels close together. A molecule with a small gap was tried at other total moments. Other methods began from r²SCAN+rVV10's moments, and on a slab kept an open shell's total. The lowest state is given, and that search can miss a lower one. The values in HSE06-D3(BJ), rev-vdW-DF2 and RPBE are such single points on r²SCAN+rVV10's structures, and not those methods' own minima or saddles. RPBE has no dispersion term, so can put a state that dispersion binds, as it does a large adsorbed molecule, far too high. Short launches in RPBE start each run, seed its spins, and print the charges of r²SCAN+rVV10's orbitals, which they then hold still. Their energies and forces, of which VASP can warn, aren't used. HSE06's exact exchange is on VASP's coarser grid (PRECFOCK = Fast), which by an estimate puts about 1% of such cases off by 0.02 to 0.05 eV, or over 10% of a small value.", "search": "Paths were searched with the potential PET-MAD (PET-MAD-S 1.6, learned from r²SCAN without spin), with D3(BJ) added. From 1 choice of reacting atoms it relaxed 99 poses with the bonds half made, tried to climb from 6 of them to saddles, and drove the bonds from 10 other starts, and found 14 paths, repeats included. 4 of the lowest paths were then tried in DFT. The record gives one that runs downhill from the gas if there is one, and otherwise the lowest, preferring those without side reactions. Each saddle has a negative curvature in DFT, and was followed down on both sides. A lower path, or another reaction altogether, may exist. Any barrier between the gas and the path's start wasn't searched for in DFT. Beside those counts, a second search from 24 new starts, with another learned potential, offered DFT two further paths. The path that is given came from it. The lowest product was sought from poses of the whole gas, and then by 207 relaxations in another learned potential, with the fragments set down at random sites or as in like cases' products. DFT relaxed 3 of the forms that those searches gave. The times that are listed leave out those searches' runs on the potentials.", "zero_point_terms": "They are harmonic, from the vibrations of 14 atoms at and around the reacting bonds, with all the others held. DFT's are from central differences of 0.03 Å, which soften the turning of an X–H, so that a free H₂'s or HF's reads up to about 200i cm⁻¹. "}, "known_errors": ["This sort of step hasn't been checked against measurements. Where 17 saddles from the same search were set against experiments, mostly for small molecules on silicon and metals, r²SCAN+rVV10's energy from the gas was off by 0.38 eV on average (70% of their mean size), and too low in 16. These checks, and any counts of repeated searches, are from calculations in our DFT code, another code. The quickest 26 of 28 steps that were searched afresh in both codes had the same sort of outcome, though in one a search found only a part of the path. Their r²SCAN+rVV10 barriers and other energies differed by a mean 0.018 eV (under 2%), and by at most 0.05 eV but for two reaction energies (0.13 and 0.28 eV), whose searches probably found different products. The other 2 weren't compared.", "In a random 44 steps with a whole barrier, a harder search from another seed moved that by a mean 0.04 eV (3%), and lowered no highest saddle by over 0.05 eV, but in two it found only a barrier 0.3 or 0.5 eV (5 or 48%) higher. Of eight with a partial or stray path, it lowered one by 1.05 eV (75% of those barriers' mean). Of 11 with no barrier, it gave a saddle in one. ", "Energies are electronic ones, extrapolated to no smearing, with no zero-point, thermal or entropy terms and no spin–orbit coupling. They hold for this slab and coverage, and the slab's size wasn't varied for this case.", "The usual search tries only some starts, at nearby pairs of sites, so for a dissociation it can miss a much easier route, such as an attack from another side or by a farther atom."], "doubts": ["Binding on this face changes with the number of layers. On the bare slab, split water is bound about 0.1 eV (6%) more weakly than with five or six.", "Some of these results are doubtful; see the notes after them."], "reacting_bonds": {"mechanism_searched": "One C–F bond parts. The halves were drawn towards open atoms of the surface, but are free to end anywhere, or to part further.", "site_and_mechanism": "with F drawn to Sn and C to O", "bonds_to_break": ["F147–C145"], "pairs_that_the_search_drew_together": ["Sn115–F147", "O139–C145"]}, "outcome": "One saddle was found on the path. The path's end is barely a minimum, and would hardly last. At its highest saddle the molecule is also losing an H, so that isn't the saddle of the named bond's plain splitting. The lowest product found with no other bond of the gas parted is CHF₂ (on 1 O and 1 Sn) + F (on 1 Sn).", "values": [{"quantity": "barrier", "definition": "The energy of the saddle less that of the adsorbed complex. The path itself starts 0.08 eV above the latter, and no barrier between those two was calculated.", "eV": {"r²SCAN+rVV10": 0.72, "HSE06-D3(BJ)": 0.76, "rev-vdW-DF2": 0.71, "RPBE": 0.67}, "agreement": "The slab's 3 methods with dispersion span 0.05 eV, or 7% of r²SCAN+rVV10's value.", "zero_point_term_to_add_eV": {"r²SCAN+rVV10": -0.17}}, {"quantity": "saddle's energy from the gas", "definition": "The energy of the saddle less that of the reactants apart. It's negative where the saddle lies below the gas's level.", "eV": {"r²SCAN+rVV10": -0.07, "HSE06-D3(BJ)": 0.15, "rev-vdW-DF2": 0.15, "RPBE": 0.75}, "agreement": "The slab's 3 methods with dispersion disagree on the sign, and span 0.22 eV. RPBE, without dispersion, has the opposite sign to r²SCAN+rVV10.", "zero_point_term_to_add_eV": {"r²SCAN+rVV10": -0.15}}, {"quantity": "reverse barrier", "definition": "The energy of the saddle less that of the path's end.", "eV": {"r²SCAN+rVV10": 0.02, "HSE06-D3(BJ)": 0.07, "rev-vdW-DF2": 0.0, "RPBE": 0.06}, "agreement": "The slab's 3 methods with dispersion span 0.07 eV.", "zero_point_term_to_add_eV": {"r²SCAN+rVV10": -0.06}}, {"quantity": "largest rise", "definition": "Each method's own largest rise from one state to a later one, between the reactants and the products, among the states that it calculated. In r²SCAN+rVV10 it's from the adsorbed complex to the saddle.", "eV": {"r²SCAN+rVV10": 0.72, "HSE06-D3(BJ)": 0.76, "rev-vdW-DF2": 0.71, "RPBE": 0.75}, "agreement": "The slab's 3 methods with dispersion span 0.05 eV, or 7% of r²SCAN+rVV10's value.", "zero_point_term_to_add_eV": {"r²SCAN+rVV10": -0.17}}, {"quantity": "adsorption energy", "definition": "The energy of the adsorbed complex less that of the reactants apart. It's negative where the gas binds, before it reacts. Only places near the reacting sites were searched.", "eV": {"r²SCAN+rVV10": -0.79, "HSE06-D3(BJ)": -0.61, "rev-vdW-DF2": -0.56, "RPBE": 0.08}, "agreement": "The slab's 3 methods with dispersion agree on the sign, and span 0.23 eV, or 29% of r²SCAN+rVV10's value. RPBE, without dispersion, has the opposite sign to r²SCAN+rVV10.", "zero_point_term_to_add_eV": {"r²SCAN+rVV10": 0.03}}, {"quantity": "reaction energy", "definition": "The energy of the path's end less that of the reactants apart. It's negative where the step releases energy. The product is the minimum in which this path ends, and may not be the lowest.", "eV": {"r²SCAN+rVV10": -0.09, "HSE06-D3(BJ)": 0.08, "rev-vdW-DF2": 0.14, "RPBE": 0.69}, "agreement": "The slab's 3 methods with dispersion disagree on the sign, and span 0.23 eV. RPBE, without dispersion, has the opposite sign to r²SCAN+rVV10.", "zero_point_term_to_add_eV": {"r²SCAN+rVV10": -0.09}}, {"quantity": "reaction energy to the lowest product found", "definition": "The energy of the same bond's splitting, to the lowest product of a separate search over sites and conformers, which a learned potential proposed and DFT relaxed. No path to that product was calculated. This case's series take this value. In it C145 is bonded to H146, O139, F149 and F148; F147 is bonded to Sn115.", "eV": {"r²SCAN+rVV10": -2.22, "HSE06-D3(BJ)": -1.98, "rev-vdW-DF2": -1.81, "RPBE": -0.94}, "agreement": "The slab's 3 methods with dispersion agree on the sign, and span 0.41 eV, or 18% of r²SCAN+rVV10's value. RPBE, without dispersion, has the same sign as r²SCAN+rVV10."}], "rate_constants": {"about": "log₁₀ of rates in s⁻¹ over one saddle at one site, by harmonic transition-state theory. Each takes its method's energies, and r²SCAN+rVV10's quantum vibrations of the atoms that the zero-point terms cover, with those under 50 cm⁻¹ raised to that. The spread is that of the methods with dispersion. It isn't the whole error, since tunnelling, other paths, anharmonic motion and the other atoms' entropy are left out. None is given where a barrier is too low for the theory, or from a molecule that the method binds by under 3kT. They haven't been checked against measurements, and aren't rates of growth or etching.", "tables": [{"of": "From the gas over the saddle. It's for a free site and an ideal gas at 1 Torr, and holds while adsorbed molecules mostly desorb again. None is given where they would mostly fill the site.", "rates": [{"celsius": 25, "log10_per_second": {"r²SCAN+rVV10": null, "HSE06-D3(BJ)": 0.7, "rev-vdW-DF2": 0.8, "RPBE": -9.4}}, {"celsius": 250, "log10_per_second": {"r²SCAN+rVV10": 3.3, "HSE06-D3(BJ)": 1.2, "rev-vdW-DF2": 1.2, "RPBE": -4.6}, "spread_in_decades": 2.1}, {"celsius": 600, "log10_per_second": {"r²SCAN+rVV10": 3.0, "HSE06-D3(BJ)": 1.7, "rev-vdW-DF2": 1.7, "RPBE": -1.7}, "spread_in_decades": 1.3}]}, {"of": "From the adsorbed complex over the saddle. The molecule can desorb instead, so this doesn't rank gases by how readily they react.", "rates": [{"celsius": 25, "log10_per_second": {"r²SCAN+rVV10": 3.3, "HSE06-D3(BJ)": 2.5, "rev-vdW-DF2": 3.4, "RPBE": null}, "spread_in_decades": 0.9}, {"celsius": 250, "log10_per_second": {"r²SCAN+rVV10": 7.4, "HSE06-D3(BJ)": 7.0, "rev-vdW-DF2": 7.5, "RPBE": null}, "spread_in_decades": 0.5}, {"celsius": 600, "log10_per_second": {"r²SCAN+rVV10": 9.7, "HSE06-D3(BJ)": 9.4, "rev-vdW-DF2": 9.7, "RPBE": null}, "spread_in_decades": 0.3}]}]}, "states": {"about": "All of these are r²SCAN+rVV10's, unless a key names another method. An atom's number is its place in the cell, and a bonded neighbour is any atom within about 1.3 times the sum of the covalent radii, which at a saddle can be a mere contact. Energies count from the surface before the step, with any arriving gas far away. An imaginary wavenumber is from DFT's curvature along a direction that the optimiser's model gave, so its size is roughly a lower limit. Stiff vibrations are the harmonic ones above 1300 cm⁻¹, of the atoms around the reacting bonds alone. A slab's gap and edges are those of the whole thin slab at its k-points, surface states and underside included, so they aren't the material's own. Where a molecule has no bound empty level, its LUMO is a state of its box. The dipole is the whole cell's, and is positive where its positive end is on top. Bader's charges are from VASP's smooth valence density, in basins that critic2 found, and in tests lay up to 0.23 e from those of our DFT code (about 6% of Si's, and 10% of H's). ", "in_order": [{"state": "the surface before the step", "is": "a minimum", "bonded_neighbours_Å": {"Sn115": "O103 1.99, O133 2.05, O138 2.05, O127 2.05, O132 2.05", "O139": "Sn126 1.98, Sn121 1.98"}, "bader_charges_e": {"Sn115": 2.49, "O139": -1.19}, "gap_eV": {"r²SCAN+rVV10": 1.41, "HSE06-D3(BJ)": 2.39}, "band_edges_from_the_vacuum_eV": {"r²SCAN+rVV10": {"highest_filled": -7.83, "lowest_empty": -6.43}, "HSE06-D3(BJ)": {"highest_filled": -8.66, "lowest_empty": -6.28}}, "dipole_e_Å": -0.03}, {"state": "the arriving gas", "is": "a molecule of CHF₃", "lengths_Å": {"F147–C145": 1.34}, "stiff_vibrations_per_cm": [1368, 1372, 3106], "bonded_neighbours_Å": {"C145": "H146 1.09, F147 1.34, F149 1.34, F148 1.34", "F147": "C145 1.34"}, "bader_charges_e": {"C145": 1.88, "F147": -0.67}, "homo_lumo_gap_eV": {"r²SCAN+rVV10": 9.81, "HSE06-D3(BJ)": 10.62}}, {"state": "the adsorbed complex", "is": "a minimum off the path, the lowest that was found with the gas whole, which may lie at another site", "energy_eV": -0.79, "lengths_Å": {"F147–C145": 1.4, "F147–Sn115": 2.43, "F149–Sn116": 2.9}, "stiff_vibrations_per_cm": [1306, 1404, 3125], "bonded_neighbours_Å": {"Sn115": "O103 2.01, O133 2.05, O127 2.05, O138 2.05, O132 2.05, F147 2.43", "Sn116": "O104 1.99, O133 2.04, O127 2.04, O128 2.05, O134 2.05", "C145": "H146 1.09, F148 1.31, F149 1.35, F147 1.40", "F147": "C145 1.40, Sn115 2.43", "F149": "C145 1.35"}, "bader_charges_e": {"Sn115": 2.54, "Sn116": 2.5, "C145": 1.76, "F147": -0.67, "F149": -0.68, "sum over the atoms from the gas": 0.0}, "gap_eV": {"r²SCAN+rVV10": 1.46, "HSE06-D3(BJ)": 2.43}, "dipole_e_Å": 0.16}, {"state": "the path's start", "is": "a minimum", "energy_eV": -0.71, "lengths_Å": {"F147–C145": 1.43, "Sn115–F147": 2.34, "O139–C145": 3.02}}, {"state": "the saddle", "is": "a saddle", "energy_eV": -0.07, "lengths_Å": {"F147–C145": 1.97, "Sn115–F147": 2.01, "O139–C145": 2.6}, "imaginary_wavenumber_per_cm": 278, "stiff_vibrations_per_cm": [1357, 1445], "bonded_neighbours_Å": {"Sn115": "F147 2.01, O132 2.06, O127 2.06, O103 2.07, O133 2.08, O138 2.08", "O139": "H146 1.14, Sn121 2.06, Sn126 2.06", "C145": "F148 1.29, F149 1.29", "F147": "Sn115 2.01"}, "bader_charges_e": {"Sn115": 2.6, "O139": -1.27, "C145": 1.44, "F147": -0.69, "sum over the atoms from the gas": -0.02}, "gap_eV": {"r²SCAN+rVV10": 1.47, "HSE06-D3(BJ)": 2.44}, "dipole_e_Å": 0.22, "other_bonds_since_the_reactants": "O139–H146 formed, and C145–H146 parted"}, {"state": "the path's end", "is": "a minimum", "energy_eV": -0.09, "lengths_Å": {"F147–C145": 2.21, "Sn115–F147": 1.97, "O139–C145": 2.71}, "stiff_vibrations_per_cm": [2431], "bonded_neighbours_Å": {"Sn115": "F147 1.97, O127 2.07, O132 2.07, O103 2.08, O133 2.09, O138 2.09", "O139": "H146 1.04, Sn126 2.08, Sn121 2.08", "C145": "F148 1.29, F149 1.29", "F147": "Sn115 1.97"}, "bader_charges_e": {"Sn115": 2.6, "O139": -1.31, "C145": 1.41, "F147": -0.72, "sum over the atoms from the gas": -0.01}, "gap_eV": {"r²SCAN+rVV10": 1.45, "HSE06-D3(BJ)": 2.43}, "dipole_e_Å": 0.21, "other_bonds_since_the_reactants": "O139–H146 formed, and C145–H146 parted"}]}, "structures": {"about": "Positions in Å of the reacting groups and the atoms that hold them, with the vacuum along +z. The minima and saddles are r²SCAN+rVV10's. The slab is periodic in its plane, so two bonded atoms may be printed a cell apart.", "the path's start": "O103 9.78 2.75 15.37; Sn115 9.77 2.77 17.39; Sn121 13.02 0.93 17.70; Sn126 10.39 -0.91 17.71; O127 10.38 4.71 17.57; O132 7.74 2.86 17.58; O133 11.81 2.66 17.61; O138 9.18 0.81 17.62; O139 11.69 0.03 18.89; C145 10.27 1.97 20.73; H146 10.85 1.18 20.23; F147 9.77 2.86 19.73; F148 10.98 2.73 21.54; F149 9.19 1.52 21.36", "the saddle": "O103 9.78 2.75 15.41; Sn115 9.77 2.76 17.48; Sn121 13.05 0.95 17.65; Sn126 10.35 -0.94 17.65; O127 10.41 4.72 17.54; O132 7.71 2.84 17.54; O133 11.85 2.64 17.53; O138 9.18 0.77 17.53; O139 11.68 0.03 18.89; C145 10.66 1.48 20.79; H146 11.25 0.64 19.75; F147 9.82 2.70 19.50; F148 11.28 2.40 21.44; F149 9.57 1.20 21.42", "the path's end": "O103 9.78 2.75 15.42; Sn115 9.77 2.77 17.50; Sn121 13.06 0.96 17.63; Sn126 10.34 -0.94 17.63; O127 10.41 4.73 17.53; O132 7.71 2.84 17.53; O133 11.85 2.64 17.51; O138 9.18 0.77 17.51; O139 11.70 0.00 18.89; C145 10.71 1.37 21.01; H146 11.35 0.50 19.73; F147 9.82 2.69 19.47; F148 11.28 2.36 21.61; F149 9.57 1.17 21.58"}, "notes_on_the_results": {"doubts": ["By the path's end, C145–H146 parted too. The search didn't ask for that, and the energies include it."]}, "run_times": ["search for the step's paths with the learned potential PET-MAD and D3(BJ) (149 atoms): 3,072 s on 16 vCPUs (AMD EPYC).", "starts for a second search with the learned potential PET-MAD and D3(BJ) (149 atoms): 483 s on 8 vCPUs (AMD EPYC).", "searches for saddles and their ends with a learned potential, and not DFT (149 atoms): 53 s on one shared H100.", "single points on a second search's paths with the learned potential PET-MAD and D3(BJ) (149 atoms): 63 s on 4 vCPUs (Intel Xeon).", "r²SCAN+rVV10 relaxation in VASP, with the learned potential PET-MAD choosing the steps (144 atoms): 1,544 s on 16 vCPUs (AMD EPYC).", "r²SCAN+rVV10 single point in VASP, after a rough start in RPBE, 10 runs (144 to 149 atoms): 368 to 500 s each on 32 vCPUs (AMD EPYC, Intel Xeon).", "r²SCAN+rVV10 relaxation of a molecule in VASP, with the learned potential PET-MAD choosing the steps (5 atoms): 305 s on 8 vCPUs (AMD EPYC).", "r²SCAN+rVV10 single point of a molecule in VASP, after a rough start in RPBE (5 atoms): 122 s on 8 vCPUs (AMD EPYC).", "r²SCAN+rVV10 search for saddles and their ends in VASP, with the learned potential PET-MAD choosing the steps (149 atoms): 13,896 s on 32 vCPUs (AMD EPYC).", "r²SCAN+rVV10 relaxation in VASP, with the learned potential PET-MAD choosing the steps, 6 runs (149 atoms): 894 to 2,249 s each on 32 vCPUs (AMD EPYC, Intel Xeon).", "rev-vdW-DF2 single point in VASP, after a rough start in RPBE, 5 runs (144 to 149 atoms): 843 to 1,146 s each on 16 vCPUs (AMD EPYC, Intel Xeon).", "RPBE single point in VASP, after a rough start in RPBE, 5 runs (144 to 149 atoms): 718 to 1,211 s each on 16 vCPUs (AMD EPYC, Intel Xeon).", "HSE06-D3(BJ) single point in VASP, after a rough start in RPBE, 5 runs (144 to 149 atoms): 1,227 to 2,435 s each on 32 vCPUs (AMD EPYC, Intel Xeon).", "rev-vdW-DF2 single point of a molecule in VASP, after a rough start in RPBE (5 atoms): 44 s on 8 vCPUs (Intel Xeon).", "RPBE single point of a molecule in VASP, after a rough start in RPBE (5 atoms): 19 s on 8 vCPUs (Intel Xeon).", "HSE06-D3(BJ) single point of a molecule in VASP, after a rough start in RPBE (5 atoms): 35 s on 8 vCPUs (Intel Xeon).", "r²SCAN+rVV10 force constants by finite differences in VASP, 4 runs (144 to 149 atoms): 8,981 to 14,859 s each on 32 vCPUs (AMD EPYC).", "r²SCAN+rVV10 force constants by finite differences in VASP (5 atoms): 660 s on 8 vCPUs (AMD EPYC)."]}